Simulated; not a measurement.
{"formula": "Cs2RbBiF6", "space_group": "Fm-3m", "property": "large polarons", "method": {"name": "r²SCAN, by Fröhlich's model and Feynman's solution of it, from the band masses, the Born charges and the vibrations at Γ", "program": "dft", "known_error": "In our tests on six simple semiconductors and halides, the electrons' coupling lay within 20% of the value that follows from measurements in five (listed by Devreese, arXiv:cond-mat/0004497) and was half of it in CuCl (whose measured phonon we took from memory), and holes, edges of d or f bands and compounds of Pb, Bi or Po weren't tested."}, "notes": ["Spin–orbit coupling is left out. Where an edge is made of the levels of Bi, other than s levels, it can change that carrier's mass severalfold, and the other values change with the mass.", "Masses are in electron masses, at the polar phonons' energy from each band edge, and α is the Fröhlich coupling. The model leaves out short-range forces, which can trap a carrier whatever its α.", "Here k is in the reciprocal vectors of the cell that is given.", "The remaining notes are on the crystal's structure and ground state.", "A real form can lie above another if it is made at high pressure or temperature. DFT can also misrank two forms, as r²SCAN puts rutile above anatase, and hcp Co above bcc.", "Without spin–orbit coupling, the gap in r²SCAN of a compound of Pb, Bi or Po can be far wider than the real one, as it is in PbTe and Bi₂Te₃.", "With spin–orbit coupling a gap in r²SCAN is usually too narrow, so it needn't be nearer the real one than the gap without."], "caution": "Some of these results are doubtful; see the notes after them.", "structure": {"cell": {"a": 9.813}, "sites": [["Cs", "8c", 0.25, 0.25, 0.25], ["Rb", "4a", 0, 0, 0], ["Bi", "4b", 0.5, 0.5, 0.5], ["F", "24e", 0.2703, 0, 0]], "relaxed_in": "r²SCAN", "starting_structure": "a measured one from the Crystallography Open Database"}, "values": {"electron_frohlich_coupling": null, "electron_polaron_binding_meV": null, "electron_polaron_mass_m_e": null, "hole_frohlich_coupling": null, "hole_polaron_binding_meV": null, "hole_polaron_mass_m_e": null, "mean_longitudinal_polar_phonon_meV": null}, "ground_state": {"method": "r²SCAN", "program": "dft", "energy_above_hull_meV_per_atom": 19, "magnetic_order": "none"}, "notes_on_the_results": {"notes": ["A vibration at Γ is imaginary, at 77i cm⁻¹, so the crystal would distort. That vibration's kinetic energy is 100% F.", "ε∞ is 2.26. What follows is for the undistorted crystal, and leaves out any vibration that stays imaginary with the long wave's own field. By the others, 1/ε∞ − 1/ε₀, as a mean over directions, is 0.597, which is over 1/ε∞, as it can be only in an unstable crystal. The longitudinal polar modes that screen most lie between 7 and 49 meV. One mean stands for them only roughly. Of all this, only ε∞ counts as a value.", "Electrons, at a point near k = (0.44, 0, 0): the conductivity mass is 1.0, and α uses ⟨√m⟩² = 1.0. Summed over the polar modes, α is 20.96, and with a mean phonon of 14 meV the length √(ħ/2mω) is 16.2 Å. The polaron is bound by 685 meV, and its mass is 4000. The polaron's binding and mass are unsure, since so strongly coupled a carrier may well trap itself and hop, which a large polaron's model doesn't describe. None of these numbers for the electrons counts as a value, since the crystal would distort.", "Holes, at L: the conductivity mass is 1.6, and α uses ⟨√m⟩² = 1.7. Summed over the polar modes, α is 26.43, and with a mean phonon of 14 meV the length √(ħ/2mω) is 12.9 Å. The polaron is bound by 1070 meV, and its mass is 16000. The polaron's binding and mass are unsure, since so strongly coupled a carrier may well trap itself and hop, which a large polaron's model doesn't describe. None of these numbers for the holes counts as a value, since the crystal would distort.", "The remaining notes are on the crystal's structure and ground state.", "The crystal lies 19 meV per atom above another structure of this formula, one from Alexandria in space group P2_1/c."]}, "run_times": {"this_property": ["r²SCAN DFPT Γ-point phonons, permittivity and Born charges with their ground state (10 atoms, 4×4×4 k-mesh, further k-points of its own for the field's response): 22 s on 16 vCPUs (AMD EPYC).", "r²SCAN single point with band energies, 3 runs (10 atoms, 4×4×4 k-mesh): from 6 s (bands at 1 k-point) to 13 s (bands at 50 k-points) on 4 vCPUs (AMD EPYC), summing to 30 s.", "Together these used 7.9 vCPU-minutes."]}}